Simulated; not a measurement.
{"formula": "V2OF5", "space_group": "P1", "property": "band gap", "method": {"name": "HSE06, without phonons or spin–orbit coupling", "program": "dft", "known_error": "In our tests on seven magnetic oxides of Ti or V, HSE06's gap was 0.9 to 2.2 eV wider than the measured one."}, "notes": ["Whether the gap is direct is judged in the zone of the magnetic cell, which is twice as large as the crystal's primitive cell and folds its bands.", "Excitations within a partly filled d shell can absorb light far below this gap.", "The remaining notes are on the crystal's structure and ground state.", "r²SCAN+U can choose the wrong magnetic order, or give one to a crystal that really has none."], "structure": {"cell": {"a": 5.323, "b": 7.401, "c": 8.789, "alpha": 113.54, "beta": 106.06, "gamma": 93.08}, "sites": [["V", "1a", 0, 0, 0], ["V", "1a", 0.0102, 0.5023, 0.0043], ["V", "1a", 0.3167, 0.8489, 0.685], ["V", "1a", 0.3606, 0.3374, 0.6613], ["V", "1a", 0.639, 0.6677, 0.3219], ["V", "1a", 0.6675, 0.1733, 0.3426], ["O", "1a", 0.2179, 0.9696, 0.8549], ["O", "1a", 0.3748, 0.6216, 0.1526], ["O", "1a", 0.555, 0.3141, 0.5413], ["F", "1a", 0.0333, 0.2933, 0.4728], ["F", "1a", 0.0395, 0.2881, 0.0753], ["F", "1a", 0.1056, 0.3535, 0.8024], ["F", "1a", 0.2858, 0.0503, 0.5967], ["F", "1a", 0.2992, 0.0458, 0.2027], ["F", "1a", 0.374, 0.6226, 0.7447], ["F", "1a", 0.4488, 0.6937, 0.4855], ["F", "1a", 0.6314, 0.3825, 0.2677], ["F", "1a", 0.6273, 0.3793, 0.8752], ["F", "1a", 0.695, 0.9621, 0.8036], ["F", "1a", 0.7093, 0.9579, 0.4122], ["F", "1a", 0.7615, 0.0125, 0.1337], ["F", "1a", 0.9028, 0.6543, 0.2038], ["F", "1a", 0.9567, 0.7121, 0.9312], ["F", "1a", 0.9677, 0.7092, 0.5239]], "relaxed_in": "r²SCAN+U (U = 1 eV on V)", "starting_structure": "a calculated one from the Materials Project"}, "values": {"band_gap_eV": 2.64, "gap_type": "indirect", "least_direct_gap_eV": 2.7, "sizes_of_the_largest_moments_within_atomic_spheres_μB": {"V": 1.49, "O": 0.17}}, "ground_state": {"method": "r²SCAN+U", "program": "dft", "energy_above_hull_meV_per_atom": 0, "band_gap_eV": 1.17, "magnetic_order": "antiferromagnetic"}, "run_times": {"this_property": ["HSE06 single point with band energies (48 atoms, 16 k-points, bands at 6 k-points, spin-polarised): 3.4 min on 32 vCPUs (AMD EPYC)."]}}